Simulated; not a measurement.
{"formula": "Ag2Au4Ga", "space_group": "Cmmm", "property": "electric field gradients and quadrupole couplings", "method": {"name": "r²SCAN", "program": "dft", "known_error": "These runs use's own PAW data, which differ from the ground state's."}, "notes": ["The gradients are for atoms at rest. Vzz is the tensor's principal value of largest size. A coupling is the size of eQVzz/h, for the isotope's tabulated quadrupole moment Q (Stone, IAEA, INDC(NDS)-0833, 2021). A site's number counts its element's sites in the structure's order.", "Spin–orbit coupling is left out, which can move the gradients at and beside Au. In our tests it moved some heavy elements' by next to nothing, and Bi's in Bi₂Se₃ by over half."], "caution": "Some of these results are doubtful; see the notes after them.", "structure": {"cell": {"a": 7.702, "b": 8.159, "c": 4.071}, "sites": [["Ag", "4g", 0.1852, 0, 0], ["Au", "4f", 0.25, 0.25, 0.5], ["Au", "4i", 0, 0.2983, 0], ["Ga", "2c", 0.5, 0, 0.5]], "relaxed_in": "r²SCAN", "starting_structure": "a calculated one from the Alexandria database"}, "values": {"sites": {"Ag": {"Vzz_1e21_V_per_m2": -5.35, "asymmetry": 0.83}, "Au1": {"Vzz_1e21_V_per_m2": 15.6, "asymmetry": 0.47, "Vzz_axis": "at 63° to its shortest bond (to Ga)", "isotope": "197Au", "quadrupole_coupling_size_MHz": 207, "highest_NQR_line_MHz": 107}, "Au2": {"Vzz_1e21_V_per_m2": 6.49, "asymmetry": 0.97, "isotope": "197Au", "quadrupole_coupling_size_MHz": 85.9, "highest_NQR_line_MHz": 49.2}, "Ga": {"Vzz_1e21_V_per_m2": 5.69, "asymmetry": 0.13, "isotope": "69Ga", "quadrupole_coupling_size_MHz": 23.5, "highest_NQR_line_MHz": 11.8}}}, "ground_state": {"method": "r²SCAN", "program": "dft", "energy_above_hull_meV_per_atom": 60, "magnetic_order": "none"}, "notes_on_the_results": {"notes": ["By Löwdin's projections in the DFT code, Au1's d orbitals hold 9.73 electrons, and dxy + dx²−y² − (dxz + dyz)/2 − dz² is −0.06, with z along the axis of Vzz; Au2's d orbitals hold 9.68 electrons, and dxy + dx²−y² − (dxz + dyz)/2 − dz² is −0.01, with z along the axis of Vzz. These counts move charge from anions to cations, so they compare only between sites with like neighbours, and to about 0.03 electron. A positive imbalance makes Vzz more positive, but uneven p orbitals, which aren't counted, often outweigh it.", "The gradient at Au1 and Au2 is less sure than the known error says. Those of linear gold(I) were 11 to 38% too small, and those of square-planar gold(III) up to 1.9 mm/s off, most of all where the measured one is near zero.", "At Ag and Ga, a coarser mesh of k-points may change the gradient by up to a quarter, or by 0.04 × 10²¹ V/m² where it is small.", "Where the asymmetry is near 1, Vzz's sign and axis say little."]}, "run_times": {"this_property": ["r²SCAN single point with electric field gradients (7 atoms, 3,146 k-points): 2.3 min on 4 vCPUs (Intel Xeon).", "r²SCAN single point with electric field gradients on a coarser k-mesh as a check (7 atoms, 1,458 k-points): 58 s on 4 vCPUs (Intel Xeon).", "r²SCAN single point (7 atoms, 700 k-points): 35 s on 4 vCPUs (AMD EPYC).", "Together these used 16 vCPU-minutes."]}}